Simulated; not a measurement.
{"formula": "Sr2CuRuO6", "space_group": "I4/m", "property": "optical response and colour of a metal", "method": {"name": "r²SCAN+U (U = 3 eV on Cu)", "program": "dft", "known_error": "In our tests on 21 metals, its reflectance near 633 nm missed the measured one by 4 percentage points in the median, but by 19 to 28 in copper, TiN and AuAl₂, and in an earlier test by 38 in VN."}, "notes": ["The spectrum is that of independent particles, without local fields or spin–orbit coupling. The free electrons' damping isn't calculated, but taken as 0.1 eV. The transitions between bands are smeared by 0.1 eV, and their lifetimes, which would smooth peaks and dips, are left out.", "A reflectance is a flat surface's at normal incidence, and the colour is that of its mirror reflection in daylight. They and ε are means over polarisations. The film is free-standing and has that mean ε, and the sunlight is AM1.5G. The sphere is far smaller than the wavelength, and a value for a range is a mean over photon energy.", "These are the figures of the magnetic order that is given, and can change much with that order. The plasma energy and colour can be far off if the moments are false.", "The lowest plasmon is taken as the first energy at which ε₁ rises through zero with an ε₂ under 2, or under 5 if that zero is sharp.", "The remaining notes are on the crystal's structure and ground state.", "r²SCAN+U can choose the wrong magnetic order, or give one to a crystal that really has none."], "caution": "The crystal's structure or ground state is in some doubt; see the notes after the results.", "values": {"unscreened_plasma_energy_of_free_electrons_eV": 1.48, "least_unscreened_plasma_energy_over_polarisations_eV": 1.3, "polarisation_of_plasmon_and_onset": "across c", "lowest_plasmon_eV": null, "interband_onset_eV": null, "reflectance_percent": {"450 nm": 29, "550 nm": 30, "633 nm": 27, "650 nm": 28}, "permittivity_at_633_nm": {"ε1": 6.3, "ε2": 5.9}, "interband_ε2": {"0.5 eV": 3.4, "0.75 eV": 1.5, "1 eV": 0.97, "1.25 eV": 3.2, "1.5 eV": 5.1, "2 eV": 5.8, "3 eV": 6.4, "5 eV": 5.9}, "colour_CIELAB": {"L*": 61, "a*": -3, "b*": 0, "C*": 3}, "sunlight_absorbed_by_an_opaque_piece_percent": 73, "daylight_through_a_10_nm_film_percent": 52, "width_of_hyperbolic_range_eV": 0.0, "absorption_of_a_small_sphere_in_water_um2_per_um3": {"400 to 700 nm": 16, "700 to 1350 nm": 3.6}, "mean_interband_ε2_from_800_to_2500_nm": 2.6}, "structure": {"cell": {"a": 5.344, "c": 8.506}, "sites": [["Sr", "4d", 0, 0.5, 0.25], ["Cu", "2a", 0, 0, 0], ["Ru", "2b", 0, 0, 0.5], ["O", "4e", 0, 0, 0.2728], ["O", "8h", 0.1992, 0.3076, 0]], "relaxed_in": "r²SCAN+U (U = 3 eV on Cu)", "starting_structure": "a calculated one from the Open Quantum Materials Database"}, "ground_state": {"method": "r²SCAN+U", "program": "dft", "energy_above_hull_meV_per_atom": 15, "magnetic_order": "ferrimagnetic"}, "notes_on_the_results": {"notes": ["The free electrons' plasma energy is 1.48 eV (1.6 across c and 1.3 along c). The plasmon is given for light polarised across c, where the crystal conducts best. That polarisation's ε₁ first rises through zero at 0.66 eV, but with an ε₂ of 2.8 that is too damped to count as a plasmon. With such a loss a zero counts only if its width is under a fifth of its energy, and this one's width is 0.19 eV, which depends on the assumed damping. That polarisation has no plasmon up to 24 eV.", "Up to 8 eV, the mean ε₂ of the transitions between bands has local peaks of 6.8 at 2.4 eV and 6.3 at 5.1 eV. For light polarised across c, the ε₂ of the transitions between bands is already over 1 at 0.3 eV, the lowest energy that is looked at, so no onset is given. But it falls under 1 higher up. Counting only energies below 5 eV, it stays there longest from 0.87 eV, and that stretch ends at 1.09 eV.", "At 633 nm, depending on the polarisation, it reflects 29% across c and 24% along c, a contrast of 6 points by the unrounded values.", "Between 0.5 and 5 eV, a small sphere of it in water absorbs with its most prominent peak at 3.72 eV, where its cross-section for each volume is 38 μm² per μm³ and ε is 0.59 + 3.3i for the polarisation that absorbs most. The sphere's plasmon needs ε₁ near −3.5 and a small ε₂.", "From 0.56 eV to 0.65 eV, ε₁ is negative for one polarisation and positive for another. But to count as hyperbolic it has to be larger in size than ε₂ in both, and no such range is 0.05 eV wide. Within that stretch it comes nearest at 0.61 eV, where ε is −1.6 + 3.3i across c and 1.4 + 2.5i along c.", "The remaining notes are on the crystal's structure and ground state.", "The crystal's relaxation began in space group P-1 with 10 atoms in the primitive cell, and ended within 0.03 Å of the higher symmetry of space group I4/m.", "The crystal comes out as a metal with its U, which suits insulators: a U favours moments, and an order of charges or orbitals that would open a gap can be missed.", "The ground state leaves out spin–orbit coupling, which is strong on Ru, and can change or remove the moments, and with them the order and any gap."]}, "run_times": {"this_property": ["r²SCAN+U single point with independent-particle optics (10 atoms, 9×9×9 k-mesh, 55 empty bands, k·p interpolation between the k-points, spin-polarised): 98 min on 16 vCPUs (AMD EPYC)."]}}